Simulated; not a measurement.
{"formula": "MgCdTe2", "space_group": "Pmn2_1", "property": "Raman spectrum", "method": {"name": "harmonic modes at Γ, from force constants by displacements in r²SCAN+rVV10, and Born charges and Raman tensors by perturbation theory in r²SCAN, with Placzek's formula for a powder's areas at 532 nm and 300 K, off resonance", "program": "The DFT code, with our own scripts for the modes, their symmetries and their areas", "known_error": "In our tests on 40 insulators, half of 110 measured Raman lines were met within 1.4%, and nine in ten within 7%; the line of largest area was the one that is measured strongest in 8 of 10 crystals (whose spectra we took from memory), and no efficiency was set against a measured one."}, "notes": ["Strongest means of largest area. Widths aren't calculated, and a narrow line may stand taller.", "Only a few kinds of bond are examined in naming a mode's motion, so it may also stretch others.", "Stability away from Γ wasn't calculated.", "The values leave out spin–orbit coupling.", "The remaining notes are on the crystal's structure and ground state.", "The gap in r²SCAN+rVV10 is typically 20 to 30% too narrow, by our tests.", "With spin–orbit coupling a gap in r²SCAN+rVV10 is usually too narrow, so it needn't be nearer the real one than the gap without."], "caution": "Some of these results are doubtful; see the notes after them.", "values": {"lines_allowed_by_symmetry": 21, "strongest_line_cm-1": 51, "strongest_line_percent_of_area": 36, "strongest_line_efficiency_1e-9_per_cm_per_sr": 150, "total_efficiency_1e-9_per_cm_per_sr": 420, "lines": [{"frequency_cm-1": 29, "symmetry": "A2", "area_percent_of_strongest": null, "kinetic_energy_and_motion": "Cd 50%, Te 49%"}, {"frequency_cm-1": 31, "symmetry": "A1", "area_percent_of_strongest": null, "kinetic_energy_and_motion": "Te 60%, Cd 35%"}, {"frequency_cm-1": 32, "symmetry": "B1", "area_percent_of_strongest": null, "kinetic_energy_and_motion": "Te 69%, Cd 21%"}, {"frequency_cm-1": 46, "symmetry": "A2", "area_percent_of_strongest": null, "kinetic_energy_and_motion": "Te 78%, Mg 15%"}, {"frequency_cm-1": 51, "symmetry": "A1", "area_percent_of_strongest": 100, "kinetic_energy_and_motion": "Te 66%, Cd 24%"}, {"frequency_cm-1": 58, "symmetry": "B2", "area_percent_of_strongest": 12, "kinetic_energy_and_motion": "Te 49%, Cd 44%"}, {"frequency_cm-1": 104, "symmetry": "A1", "area_percent_of_strongest": 100, "kinetic_energy_and_motion": "Te 82%"}, {"frequency_cm-1": 114, "symmetry": "B2", "area_percent_of_strongest": "<1", "kinetic_energy_and_motion": "Te 72%, Cd 26%"}, {"frequency_cm-1": 124, "symmetry": "B2", "area_percent_of_strongest": 1, "kinetic_energy_and_motion": "Te 98%"}, {"frequency_cm-1": 135, "symmetry": "B2", "area_percent_of_strongest": 3, "kinetic_energy_and_motion": "Cd 60%, Te 39%; stretches Cd–Te"}, {"frequency_cm-1": 141, "symmetry": "A1", "area_percent_of_strongest": 21, "kinetic_energy_and_motion": "Cd 53%, Te 47%; stretches Cd–Te"}, {"frequency_cm-1": 142, "symmetry": "B1", "area_percent_of_strongest": 10, "kinetic_energy_and_motion": "Te 50%, Cd 50%; stretches Cd–Te"}, {"frequency_cm-1": 142, "symmetry": "A1", "area_percent_of_strongest": 9, "kinetic_energy_and_motion": "Te 55%, Cd 45%; stretches Cd–Te"}, {"frequency_cm-1": 143, "symmetry": "A2", "area_percent_of_strongest": "<1", "kinetic_energy_and_motion": "Te 57%, Cd 43%; stretches Cd–Te"}, {"frequency_cm-1": 148, "symmetry": "B2", "area_percent_of_strongest": 4, "kinetic_energy_and_motion": "Te 61%, Cd 39%; stretches Cd–Te"}, {"frequency_cm-1": 238, "symmetry": "A2", "area_percent_of_strongest": "<1", "kinetic_energy_and_motion": "Mg 83%, Te 17%; stretches Mg–Te"}, {"frequency_cm-1": 242, "symmetry": "A1", "area_percent_of_strongest": 5, "kinetic_energy_and_motion": "Mg 84%, Te 16%; stretches Mg–Te"}, {"frequency_cm-1": 244, "symmetry": "B1", "area_percent_of_strongest": 2, "kinetic_energy_and_motion": "Mg 84%, Te 16%; stretches Mg–Te"}, {"frequency_cm-1": 246, "symmetry": "B2", "area_percent_of_strongest": 1, "kinetic_energy_and_motion": "Mg 87%; stretches Mg–Te"}, {"frequency_cm-1": 255, "symmetry": "A1", "area_percent_of_strongest": 6, "kinetic_energy_and_motion": "Mg 90%; stretches Mg–Te"}, {"frequency_cm-1": 260, "symmetry": "B2", "area_percent_of_strongest": "<1", "kinetic_energy_and_motion": "Mg 96%; stretches Mg–Te"}], "optical_modes_by_where_symmetry_allows_them": {"Raman": "4A2", "Raman and infrared": "7A1 + 3B1 + 7B2"}, "mean_electronic_permittivity": 5.99}, "structure": {"cell": {"a": 4.587, "b": 7.908, "c": 7.498}, "sites": [["Mg", "2a", 0, 0.0815, 0], ["Cd", "2a", 0, 0.4142, 0.4996], ["Te", "2a", 0, 0.0777, 0.372], ["Te", "2a", 0, 0.4134, 0.8768]], "relaxed_in": "r²SCAN+rVV10", "starting_structure": "a calculated one from the Alexandria database"}, "ground_state": {"method": "r²SCAN+rVV10", "program": "dft", "energy_above_hull_meV_per_atom": 3, "magnetic_order": "none"}, "notes_on_the_results": {"notes": ["Its lines under 50 cm⁻¹ aren't counted among the strongest, in the shares or in the efficiencies. They lie close to the laser's own line, and their areas go nearly as the inverse square of an unsure frequency. As calculated, and in percent of the strongest line above 50 cm⁻¹, those areas are 42 at 29, 9 at 31, 3 at 32 and 135 at 46 cm⁻¹.", "The line at 104 cm⁻¹ is 100% as strong as the strongest, so a small error could make them change places.", "In the vibration at 51 cm⁻¹, with the largest move of an atom taken as 0.1 Å, the first-order changes of length include −0.01 to +0.02 Å for Cd–Te (2.82 to 2.83 Å long).", "With a least direct gap of only 2.01 eV in r²SCAN+rVV10, the Raman strengths are rough, and in our test a gap of 1.2 eV gave ZnO the wrong strongest line. They grow fast as a gap narrows, so any error in the gap shows in them, and a laser of 2.33 eV that is near the real gap, or above it, gives other strengths, by resonance.", "Polar modes are given at their transverse frequencies, with only the Raman area that is scattered within about 15 cm⁻¹ of those. Their longitudinal and oblique waves scatter at other frequencies, up to 275 cm⁻¹, and are left out of the lines, the total and the shares."]}, "run_times": {"this_property": ["r²SCAN+rVV10 finite-difference Γ-point phonons with their ground state (8 atoms, 54 k-points): 45 s on 16 vCPUs (AMD EPYC).", "r²SCAN DFPT permittivity and Born charges with their ground state (8 atoms, 54 k-points, further k-points of its own for the field's response): 40 s on 16 vCPUs (AMD EPYC).", "r²SCAN DFPT Raman tensors and χ⁽²⁾ with their ground state (8 atoms, 45 k-points, 324-point k-mesh for the density and further k-points of its own for the field's response): 5.0 min on 16 vCPUs (AMD EPYC).", "Together these used 1.7 vCPU-hours."]}}